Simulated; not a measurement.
{"formula": "HoRh", "space_group": "Pm-3m", "property": "relaxed structure and ground state", "method": {"name": "BLYP", "program": "our DFT code", "in_general": "The crystal is relaxed with density functional theory in our DFT code, a plane-wave PAW code, using BLYP, a GGA functional, with spin. DFT starts from a learned potential's guess (PET-MAD or PET-OMat) where that lies near the starting structure, and from the starting structure too where the guess goes far. A few collinear magnetic orders are tried wherever a moment survives, and the relaxation keeps the starting symmetry unless such an order lowers it. All this is at 0 K, for perfectly ordered crystals, without zero-point energy, spin–orbit coupling, a Hubbard U or long-range dispersion forces.", "caveats": ["Holding 4f in the core can leave false steps in formation energy against La and Lu, which keep it in the valence. We haven't measured them in BLYP. A frozen 4f shell overstates the lanthanides' contraction. In our r²SCAN tests against measured cells, insulators' volumes were typically 2% too large with Pr or Nd and 1 to 2% too small with Dy to Tm, against 0.5% too large with Y, La or Lu.", "Our PAW files hold the 4f electrons of Ho in the core, as those of a trivalent ion, so its 4f moments and levels are left out unless a method treats that shell by name."]}, "notes": ["Ho is calculated as trivalent, with its 4f electrons held in the core, so their moment and levels are left out. Its PAW file is pslibrary's, regenerated by Quantum ESPRESSO 7.5's atomic code with an added f projector that was set by agreement with VASP.", "Holding 4f in the core can leave false steps in formation energy against La and Lu, which keep it in the valence. We haven't measured them in BLYP. A frozen 4f shell overstates the lanthanides' contraction. In our r²SCAN tests against measured cells, insulators' volumes were typically 2% too large with Pr or Nd and 1 to 2% too small with Dy to Tm, against 0.5% too large with Y, La or Lu."], "structure": {"cell": {"a": 3.461}, "sites": [["Ho", "1a", 0, 0, 0], ["Rh", "1b", 0.5, 0.5, 0.5]], "relaxed_in": "BLYP", "starting_structure": "a measured one from the Crystallography Open Database", "before_relaxation": {"space_group": "Pm-3m", "cell": {"a": 3.377}, "sites": [["Ho", "1a", 0, 0, 0], ["Rh", "1b", 0.5, 0.5, 0.5]]}}, "values": {"volume_Å3_per_atom": 20.72, "density_g_per_cm3": 10.73, "formation_energy_eV_per_atom": -0.993, "band_gap_eV": 0.0, "magnetic_order_without_4f_moments": "none"}, "measured": ["Measured at an unlisted temperature: a = 3.377 Å (Chamard-Bois et al., Solid State Communications 10, 685, 1972; COD 1523385). The relaxed volume is 7.7% larger."], "notes_on_the_results": {"notes": ["Relaxed HoRh: space group Pm-3m, 2 atoms in the primitive cell, 20.72 Å³ per atom, 10.73 g/cm³", "Neighbours: Ho has 8 Rh at 3.00 Å and 6 Ho at 3.46 Å. Rh has 8 Ho at 3.00 Å and 6 Rh at 3.46 Å.", "Formation energy: −0.993 eV per atom, from hcp Ho (space group P6_3/mmc) and fcc Rh (space group Fm-3m).", "Magnetism: no moments. No lower state came from starting with parallel spins. Ho's 4f moment is left out, since its 4f electrons are held in the core.", "Band gap (BLYP): none, so it is a metal. The density of states at the Fermi level, averaged over about 0.1 eV, is 0.51 per eV per atom."]}, "run_times": {"this_calculation": ["Our DFT code, BLYP single point, 4 runs (2 atoms): from 1 s (256 k-points, spin-polarised) to 3 s (1,372 k-points, spin-polarised, light settings) on 4 vCPUs (AMD EPYC), summing to 7 s.", "Our DFT code, BLYP relaxation, 2 runs (2 atoms): 7 s (5,324 k-points, 4 steps) and 9 s (2,916 k-points, 8 steps) on 4 vCPUs (AMD EPYC).", "Our DFT code, BLYP single point with band energies (2 atoms, 11×11×11 k-mesh, bands at 190 k-points): 4 s on 4 vCPUs (AMD EPYC).", "Together these used 1.8 vCPU-minutes."]}}